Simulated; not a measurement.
{"title": "A matched pair for the selective deposition of HfO₂: HfCp(NMe₂)₃, with nPrCOOH as the inhibitor, on W(110) and on SiO₂", "precursor": "HfCp(NMe₂)₃ [(cyclopentadienyl)tris(dimethylamido)hafnium]", "inhibitor": "nPrCOOH [butanoic acid]", "co-reactant": "H₂O [water]", "series": ["Selective deposition: HfCp(NMe₂)₃ [(cyclopentadienyl)tris(dimethylamido)hafnium], after each inhibitor, on two surfaces. The first is bare W(110), and the second is amorphous SiO₂ with 4.1 OH per nm²"], "method": "Plane-wave PAW DFT, on periodic slabs. Learned potentials quenched any glass and proposed the poses and paths, and r²SCAN+rVV10 refined the lowest, so it gives the structures, bond lengths and charges. The other functionals' energies are single points on those structures, with hybrids only where the slab has a gap. A lower pose or path may exist, and only a few sorts of first reaction were searched. On a layer those were up to three sorts at what is left of the surface, and one attack on the inhibitor.", "known_errors": "Such calculations failed our test of whether they predict a measured selectivity. A kinetic rule, which we fixed beforehand, turned their energies into a call of growth on one surface, on the other, or with no selectivity. It was right for 22 of 50 published cases (44%), where always saying “no selectivity” is right for 25. Of the 25 selective cases it got 6 and had 3 backwards, and it called 9 of the other 25 selective. Where all the functionals agreed it was right for 19 of 38. On 24 further cases it got 11, as does that same guess. This tests the slabs, the energies and that rule together, and says nothing of any one energy's accuracy. The simpler comparisons of rates that are given here weren't tested themselves, and neither they nor the methods' agreement should be read as a forecast of whether or where a film grows. Each surface is one small, ideal patch, which is taken to stay as it is. A rate is that of the most reactive site that was found, however scarce, so a face with few such sites can seem as reactive as one with many. Steps, grain boundaries, dirt, later reactions, the precursor's decomposition in the gas and the growth of nuclei are left out, so a ratio of first steps' rates isn't a film's selectivity. This method's transition states missed our check against measurements: r²SCAN+rVV10 put 18 of 19, mostly of small molecules on silicon and metals, lower against the gas than experiments do, and was off by 0.38 eV on average (76% of their mean size, or 3.7 decades in a rate at 250 °C), and rev-vdW-DF2 by 0.30 eV (59%). A second check judged r²SCAN+rVV10's mean errors by pass marks that we fixed beforehand. Its measurements are mostly of small molecules, and its desorptions mostly of weakly bound ones, near 200 K. The 55 free-energy barriers to desorption from metals were 22% off, mostly too high, which passes, but is no better than guessing one value for all (rev-vdW-DF2 was 30% off, mostly too low, and misses). Without Au and Ag r²SCAN+rVV10's error is 32%, which would miss. The 31 on bare oxides and graphite were 18% off, which passes (rev-vdW-DF2 was 29% off, and misses). The 20 prefactors of desorption were 1.5 decades off, mostly too high, which only just passes, but is no better than guessing one value for all. The 16 free-energy barriers to a first reaction on metals were 26% off, mostly too low, which misses (rev-vdW-DF2 was 26% off, mostly too low, and misses). The 14 free-energy barriers to a layer's decomposition on metals were 51% off, mostly too high, which misses, and is no better than guessing one value for all (rev-vdW-DF2 was 50% off, and misses). The worst was four times too high, in a perfect layer that left its fragments no free site, and 3 more layers gave no value. The 10 chances that a precursor reacts at a collision were 4.2 decades off, too high in 8, which misses, and is no better than guessing one value for all (rev-vdW-DF2 was 4.0 decades off, too high in 8, and misses). About half of those references are our estimates from the dose that saturates a face, whereas the calculation is for its best site. The 12 chances that H₂ or CH₄ reacts at a collision with a metal were 1.6 decades off, too high in 12, which passes (rev-vdW-DF2 was 1.0 decades off, too high in 10, and passes). The 43 full layers' densities were 27% off, which misses. On metals the outcome was right for 42 of 43 molecules that react on heating, and 18 of 27 that leave whole, which misses. Another 5 of its slowest cases hadn't ended. No rate was checked for a precursor of Mo, Ru or Hf, on a native oxide, or for any precursor on a layer. The SiO₂ slab isn't in its lowest form. The values here count from the slab as it was prepared, unless they say otherwise.", "definitions": "Energies are electronic ones, in eV, with no zero-point term. A binding energy, a top and a reaction energy count from the surface and the molecule apart, and are negative where they lie lower. A reaction's top is its highest saddle, or what stands in for one, and its products may lie higher still. Its barrier is that top above the whole molecule's bound state, as it's given. No barrier was searched between that state and the gas or a path's start, so the desorption barrier is taken as the binding's size. A reaction's values are those of the site where its path was followed, and its product may lie lower at another. A table of the fastest reaction's rates takes each method's own fastest at each temperature. But on a layer each reaction's way in from the gas was followed too, and gives the top where it's the harder step. A layer's loss counts from the intact layer, with any co-reactant apart. It's that of one of the better-held molecules, so a weaker one may go sooner, and the last ones later. A method that has no value for it is given r²SCAN+rVV10's in the fates. Those and the uptakes are a freshly dosed layer's, before any co-reactant. A star marks what is bound to the surface, and ·H a molecule or ligand that has taken up a hydrogen.", "rates": {"about": "Rates are by transition-state theory, from each named method's energies on r²SCAN+rVV10's structures, with a value for each temperature. The spread is the range of the methods' logarithms. rev-vdW-DF2 and optB88-vdW are close kin, so their agreement shows little. Gases are ideal, with their translation, rigid rotation, symmetry number and spin. Calculated vibrations are r²SCAN+rVV10's harmonic ones, of the whole molecule and of the surface's light atoms that it engages. A small imaginary one counts as real, and any under 50 cm⁻¹ is raised to that. Estimated vibrations come from a rule of ours, which turns a gas's rigid motions into soft vibrations and is fitted to calculated ones, so their prefactors are only typical ones. On 919 calculated states, most of them outside that fit, it misses the free energy's thermal part by 12% on average (about 13-fold in a rate at 280 °C), and by far more with bulky ligands, so it's shifted to match a like calculated state where there is one. For a bulky precursor that is bonded or reacting on an insulator's layer, that shift instead comes from fits of ours to how tightly its structure is held, made on about 4,000 calculated states. With each face left out in turn, they miss those states' thermal part by 5% on average (about threefold in a rate at 250 °C). They're less sure in the most crowded states, and at a top that is no saddle. On a conductor's layer the same fits are used, and are less sure, since they were made on insulators. They're corrected there by half of their mean miss on the clean face, for that precursor or else for others. Every site is taken to cover 0.2 nm², to match the calculated one, to ignore its neighbours and to trap each molecule that strikes it while it's empty. Desorption follows from that by detailed balance. “At once” marks a constant over kT/h, about 10¹³ s⁻¹, where this theory fails and no spread is given. A reaction's rate is how fast an unreacted site is converted for good, if that were its only reaction. A product can fall back until its by-product leaves, or until a further step uses it up, which is assumed to take a second. Only the time that a site spends unreacted is counted, so a rate can exceed that step's. A layer's group that leaves as a molecule counts as lost only once it's in the gas. An H atom that splits off an arriving molecule on a metal is assumed not to return. The rate includes the wait for a molecule, so it can't exceed the collisions, and methods that all reach that limit may still differ on the barrier. Tunnelling, other conformers and a weakly bound molecule's free gliding are left out, so the spread isn't the whole error. These are single steps on an ideal face, and not rates of growth.", "celsius": [150, 250, 350], "pressures_Pa": {"precursor": 10, "inhibitor": 100, "co-reactant": 100}}, "surfaces": {"W(110)": {"is": "bare W(110)", "work_function_eV": {"r²SCAN+rVV10": 4.99}}, "SiO₂": {"is": "amorphous SiO₂ with 4.1 OH per nm²", "note": "This is one patch of 1.5 nm² of one glass, whose sites differ from each other and from other patches'. It has strained small rings, and hollows about 5 Å deep.", "slab's_band_edges_from_the_vacuum_eV": {"r²SCAN+rVV10": {"highest_filled": -8.15, "lowest_empty": -1.93}, "HSE06-D3(BJ)": {"highest_filled": -9.09, "lowest_empty": -1.75}}}}, "precursor_on_the_clean_surfaces": {"W(110)": {"cell": "1.13 nm², 64 atoms before the gas, 3×3 k-points and 510 eV", "doubts": ["Some of these results are doubtful; see the notes after them."], "whole_molecule": {"held_by": "3 bonds between its Hf and the face's W, 7 bonds between its C and the face's W and 2 bonds between its N and the face's W", "shortest_distances_Å": {"its Hf to the face's W": 2.91, "its C to the face's W": 2.22, "its N to the face's W": 2.3}, "its_most_stretched_bond": "Hf–C, by 90%", "bader_charge_of_the_bound_molecule_e": -1.34, "binding_energy_eV": {"r²SCAN+rVV10": -4.46, "rev-vdW-DF2": -3.85, "optB88-vdW": -3.6, "spread": "0.86 eV (19%)"}, "vibrations": "calculated", "desorption": {"log10_prefactor_per_second_at_250_C": 22.3, "log10_rate_constant_per_second": {"r²SCAN+rVV10": [-31.5, -21.2, -14.2], "rev-vdW-DF2": [-24.2, -15.3, -9.3], "optB88-vdW": [-21.2, -12.9, -7.2], "spread": [10.3, 8.3, 7.0]}}}, "fastest_reaction_by_r²SCAN+rVV10_at_250_C": {"equation": "HfCp(NMe₂)₃ → C₁₁H₂₂HfN₃* + H*, by C–H scission", "doubts": ["Its top is the highest structure on the lowest way through all that DFT's search calculated, and may be no true saddle.", "Some of these results are doubtful; see the notes after them."], "sort": "scission of one of its C–H bonds", "lengths_at_its_top_Å": {"C–H, parting": 1.48}, "bader_charge_of_the_gas's_atoms_at_its_end_e": -2.16, "vibrations": "calculated", "log10_prefactor_per_second_at_250_C": 12.9, "notes_on_the_results": {"doubts": ["An approximate top stands in for its transition state, so its rate is rough.", "On its path the molecule comes near its periodic image, so the values include that contact."]}}, "other_reactions": [{"equation": "HfCp(NMe₂)₃ → Hf(C₅H₅)(NMe₂)₂* + NMe₂*", "doubts": ["Some of these results are doubtful; see the notes after them."], "notes_on_the_results": {"doubts": ["On its path the molecule comes near its periodic image, so the values include that contact.", "Its reaction energy is that of a lower form of the product, to which no way was calculated."]}}, {"equation": "HfCp(NMe₂)₃ → Hf(NMe₂)₃* + C₅H₅*", "no_result": "DFT followed it, but its top, its product or its rate was unsound, so its values are left out. As calculated it wasn't clearly faster than those that are given, though it might be."}], "notes_on_the_results": {"doubts": ["The bound molecule comes within 2.2 Å of its periodic image, so its energy includes that contact.", "The bound molecule has a bond far longer than in the gas (Hf–C, by 90%), so it's only loosely called whole. Its binding, and the barriers that count from it, are those of a molecule that has already opened or partly come apart."]}}, "SiO₂": {"cell": "1.45 nm², 101 atoms before the gas, 1×1 k-points and 540 eV", "doubts": ["Some of these results are doubtful; see the notes after them."], "whole_molecule": {"held_by": "1 hydrogen bond between its N and the face's H", "shortest_distances_Å": {"its N to the face's H": 1.6}, "its_most_stretched_bond": "Hf–N, by 5%", "bader_charge_of_the_bound_molecule_e": 0.15, "binding_energy_eV": {"r²SCAN+rVV10": -1.3, "rev-vdW-DF2": -1.15, "optB88-vdW": -1.51, "HSE06-D3(BJ)": -1.37, "ωB97M-V": -1.32, "spread": "0.36 eV (28%)"}, "vibrations": "calculated", "desorption": {"log10_prefactor_per_second_at_250_C": 20.6, "log10_rate_constant_per_second": {"r²SCAN+rVV10": [6.2, 9.0, 10.9], "rev-vdW-DF2": [8.0, 10.4, 12.0], "optB88-vdW": [3.7, 6.9, 9.1], "HSE06-D3(BJ)": [5.4, 8.3, 10.3], "ωB97M-V": [6.0, 8.8, 10.7], "spread": [4.3, 3.5, 2.9]}}}, "fastest_reaction_by_r²SCAN+rVV10_at_250_C": {"equation": "O–H* + HfCp(NMe₂)₃ → O–Hf(C₅H₅)(NMe₂)₂* + HNMe₂", "sort": "exchange of its NMe₂ with the face's O–H", "lengths_at_its_top_Å": {"O–H, parting": 1.85, "H–N, forming": 1.02, "Hf–O, forming": 2.92}, "reaction_energy_with_the_by_product_in_the_gas_eV": {"r²SCAN+rVV10": -1.74, "rev-vdW-DF2": -1.66, "optB88-vdW": -1.95, "HSE06-D3(BJ)": -1.9, "ωB97M-V": -1.85, "spread": "0.29 eV (17%)"}, "desorption_barrier_of_the_by_product_eV": {"r²SCAN+rVV10": 0.58, "rev-vdW-DF2": 0.46, "optB88-vdW": 0.57, "HSE06-D3(BJ)": 0.44, "ωB97M-V": 0.62, "spread": "0.18 eV (31%)"}, "vibrations": "calculated"}, "other_reactions": [{"equation": "O–H* + HfCp(NMe₂)₃ → O–Hf(NMe₂)₃* + CpH", "doubts": ["Some of these results are doubtful; see the notes after them."], "r²SCAN+rVV10": {"reaction_energy_with_the_by_product_in_the_gas_eV": -0.67}, "notes_on_the_results": {"doubts": ["Another proposed path, which might be lower, came to nothing in DFT."]}}], "notes_on_the_results": {"doubts": ["One of its paths starts from a minimum at about -1.8 eV in r²SCAN+rVV10, which lies below the bound molecule but wasn't counted as whole. A molecule that settles there is held more firmly, and may face higher barriers, than is given."]}}}, "inhibitor_on_the_clean_surfaces": {"W(110)": {"cell": "1.13 nm², 64 atoms before the gas, 3×3 k-points and 540 eV", "doubts": ["Some of these results are doubtful; see the notes after them."], "whole_molecule": {"held_by": "1 bond between its C and the face's W and 3 bonds between its O and the face's W", "shortest_distances_Å": {"its C to the face's W": 2.2, "its O to the face's W": 2.1}, "its_most_stretched_bond": "C–O, by 21%", "bader_charge_of_the_bound_molecule_e": -1.08, "binding_energy_eV": {"r²SCAN+rVV10": -2.26, "rev-vdW-DF2": -1.94, "optB88-vdW": -1.97, "spread": "0.32 eV (14%)"}, "vibrations": "calculated", "desorption": {"log10_prefactor_per_second_at_250_C": 18.9, "log10_rate_constant_per_second": {"r²SCAN+rVV10": [-7.8, -2.7, 0.8], "rev-vdW-DF2": [-3.9, 0.5, 3.4], "optB88-vdW": [-4.4, 0.1, 3.1], "spread": [3.9, 3.2, 2.6]}}}, "fastest_reaction_by_r²SCAN+rVV10_at_250_C": {"equation": "nPrCOOH → C₄H₇O* + O* + H*, in which further bonds part too", "doubts": ["Some of these results are doubtful; see the notes after them."], "sort": "scission of its O–H bond", "lengths_at_its_top_Å": {"O–H, parting": 1.23}, "bader_charge_of_the_gas's_atoms_at_its_end_e": -2.91, "reaction_energy_eV": {"r²SCAN+rVV10": -5.19, "rev-vdW-DF2": -4.59, "optB88-vdW": -4.55, "spread": "0.64 eV (12%)"}, "vibrations": "calculated and estimated", "log10_prefactor_per_second_at_250_C": 13.3, "notes_on_the_results": {"doubts": ["Bonds other than its own changed too, and the energies include that.", "Its reaction energy is that of a lower form of the product, to which no way was calculated."]}}, "other_reactions": [{"equation": "nPrCOOH → C₄H₇O₂* + H*, by C–H scission", "doubts": ["Some of these results are doubtful; see the notes after them."], "r²SCAN+rVV10": {"reaction_energy_eV": -2.42}, "notes_on_the_results": {"doubts": ["Its reaction energy is that of a lower form of the product, to which no way was calculated."]}}], "notes_on_the_results": {"doubts": ["The bound molecule has a bond far longer than in the gas (C–O, by 21%), so it's only loosely called whole."]}}, "SiO₂": {"cell": "1.45 nm², 101 atoms before the gas, 1×1 k-points and 540 eV", "whole_molecule": {"held_by": "2 hydrogen bonds between its O and the face's H and 1 hydrogen bond between its H and the face's O", "shortest_distances_Å": {"its O to the face's H": 1.76, "its H to the face's O": 1.81}, "bader_charge_of_the_bound_molecule_e": 0.03, "binding_energy_eV": {"r²SCAN+rVV10": -1.33, "rev-vdW-DF2": -1.25, "optB88-vdW": -1.48, "HSE06-D3(BJ)": -1.36, "ωB97M-V": -1.31, "spread": "0.23 eV (17%)"}, "vibrations": "calculated", "desorption": {"log10_prefactor_per_second_at_250_C": 18.6, "log10_rate_constant_per_second": {"r²SCAN+rVV10": [3.9, 6.7, 8.6], "rev-vdW-DF2": [4.9, 7.5, 9.3], "optB88-vdW": [2.1, 5.2, 7.4], "HSE06-D3(BJ)": [3.5, 6.4, 8.4], "ωB97M-V": [4.1, 6.9, 8.8], "spread": [2.8, 2.3, 1.9]}}}, "fastest_reaction_by_r²SCAN+rVV10_at_250_C": {"equation": "OH* + nPrCOOH → C₄H₇O₂* + H₂O", "sort": "condensation of its O–H with the face's O–H group", "lengths_at_its_top_Å": {"O–H, parting": 1.15, "Si–O, parting": 1.78, "H–O, forming": 1.24, "Si–O, forming": 1.83}, "reaction_energy_with_the_by_product_in_the_gas_eV": {"r²SCAN+rVV10": -0.08, "rev-vdW-DF2": -0.03, "optB88-vdW": -0.2, "HSE06-D3(BJ)": -0.11, "ωB97M-V": -0.15, "spread": "0.17 eV"}, "the_same_with_the_product_settled_to_a_lower_form_which_the_rates_do_not_use_eV": {"r²SCAN+rVV10": -0.32, "rev-vdW-DF2": -0.32, "optB88-vdW": -0.47, "HSE06-D3(BJ)": -0.39, "ωB97M-V": -0.36, "spread": "0.15 eV (47%)"}, "desorption_barrier_of_the_by_product_eV": {"r²SCAN+rVV10": 0.62, "rev-vdW-DF2": 0.61, "optB88-vdW": 0.65, "HSE06-D3(BJ)": 0.62, "ωB97M-V": 0.54, "spread": "0.11 eV (18%)"}, "vibrations": "calculated", "log10_prefactor_per_second_at_250_C": 12.6}, "other_reactions": [{"equation": "nPrCOOH → C₄H₇O₂* + H*, by O–H scission, opening one of the face's Si–O bonds", "r²SCAN+rVV10": {"reaction_energy_eV": -0.87}, "notes_on_the_results": {"doubts": ["At 250 °C its product mostly falls back."]}}]}}, "inhibitor_layers": {"W(110)": {"form": "a layer of C₄H₇O and O from nPrCOOH, held by C–W and O–W bonds (nPrCOOH → C₄H₇O* + O* + ½ H₂)", "doubts": ["Some of these results are doubtful; see the notes after them."], "molecules_in_the_cell": 6, "molecules_per_nm2": 4.0, "height_Å": 5.9, "bonds_to_the_face_of_its_largest_fragment": {"C–W": {"for_each_molecule": 3.0, "mean_Å": 2.29}, "O–W": {"for_each_molecule": 2.3, "mean_Å": 2.17}}, "share_of_the_face_hidden_from_above": 0.94, "widest_opening_from_above_Å": 1.8, "widest_opening_with_one_missing_Å": 3.6, "energy_of_adding_the_first_eV": {"r²SCAN+rVV10": -4.24, "rev-vdW-DF2": -3.8, "optB88-vdW": -3.81, "spread": "0.44 eV (10%)"}, "loss_by_heat": {"equation": "C₄H₇O* → C₃H₇* + CO*", "doubts": ["An acid's layer on a metal may also decompose by C–O or C–H scission, which wasn't searched, and so may go far sooner than this.", "Some of these results are doubtful; see the notes after them."], "reaction_energy_eV": {"r²SCAN+rVV10": 1.71, "rev-vdW-DF2": 1.65, "optB88-vdW": 1.65, "spread": "0.06 eV (4%)"}, "vibrations": "calculated and estimated", "notes_on_the_results": {"doubts": ["By r²SCAN+rVV10 at 250 °C its product mostly falls back, so its rate of crossing is an upper limit on its decomposing by this path.", "In C₄H₇O* → C₃H₇* + CO* nothing was followed to the gas. Its products lie where the path ended, which may be far above their lowest places. So the molecule may decompose nearly as fast as it crosses that top."]}}, "loss_by_H₂O": {"equation": "C₄H₇O* + H₂O → C₄H₈O + OH*", "doubts": ["Some of these results are doubtful; see the notes after them."], "note": "In r²SCAN+rVV10 its top is crossed far faster than this, and the rate is set by the escape of what leaves.", "reaction_energy_with_the_by_product_adsorbed_eV": {"r²SCAN+rVV10": -1.25, "rev-vdW-DF2": -1.06, "optB88-vdW": -1.11, "spread": "0.19 eV (15%)"}, "reaction_energy_with_the_by_product_in_the_gas_eV": {"r²SCAN+rVV10": 0.81, "rev-vdW-DF2": 0.77, "optB88-vdW": 0.79, "spread": "0.04 eV (5%)"}, "vibrations": "calculated", "log10_rate_per_molecule_per_second": {"r²SCAN+rVV10": [-4.8, -1.0, 0.2], "rev-vdW-DF2": [-2.5, -0.6, 0.5], "optB88-vdW": [-3.0, -0.8, 0.3], "spread": [2.3, 0.4, 0.3]}, "notes_on_the_results": {"doubts": ["The layer is crowded, in that its weakest molecule gains 1.5 eV less than a lone one in r²SCAN+rVV10. Any one molecule's loss can relieve that, so a fast loss may only thin the layer."]}}, "notes_on_the_results": {"doubts": ["A lone molecule's first product reacted further as DFT relaxed it, and the layer is of what it became. In a crowded layer that might not happen."]}}, "SiO₂": {"form": "a layer of C₄H₇O₂ from nPrCOOH, held by O–Si bonds, in place of some of the face's OH (nPrCOOH + OH* → C₄H₇O₂* + H₂O)", "molecules_in_the_cell": 5, "molecules_per_nm2": 3.4, "height_Å": 3.8, "bonds_to_the_face": {"O–Si": {"for_each_molecule": 1.0, "mean_Å": 1.64}}, "hydrogen_bonds": {"the face's O–H to its O": {"for_each_molecule": 0.2, "mean_Å": 1.76}}, "share_of_the_face_hidden_from_above": 0.82, "widest_opening_from_above_Å": 2.8, "widest_opening_with_one_missing_Å": 3.6, "face's_protons_left_in_the_cell": {"O–H": 1}, "energy_of_adding_the_first_eV": {"r²SCAN+rVV10": -0.29, "rev-vdW-DF2": -0.31, "optB88-vdW": -0.46, "HSE06-D3(BJ)": -0.38, "ωB97M-V": -0.34, "spread": "0.17 eV (59%)"}, "loss_by_heat": {"equation": "C₄H₇O₂* + H* → C₃H₈ + CO₂*", "doubts": ["The step C₄H₇O₂* + H* → nPrCOOH uses up a cell's 1 remaining acidic H, so by itself it can take at most 1 of its 5 molecules, and only thins the layer.", "The step C₄H₇O₂* + H* → C₃H₈ + CO₂* uses up a cell's 1 remaining acidic H, so by itself it can take at most 1 of its 5 molecules, and only thins the layer.", "Some of these results are doubtful; see the notes after them."], "reaction_energy_with_the_by_product_in_the_gas_eV": {"r²SCAN+rVV10": 1.91, "rev-vdW-DF2": 1.82, "optB88-vdW": 1.98, "HSE06-D3(BJ)": 1.92, "ωB97M-V": 1.94, "spread": "0.16 eV (8%)"}, "vibrations": "estimated", "notes_on_the_results": {"doubts": ["A stretch of its way has no located saddle, and a higher one may lie there.", "The layer is crowded, in that its weakest molecule gains 0.3 eV less than a lone one in r²SCAN+rVV10. Any one molecule's loss can relieve that, so a fast loss may only thin the layer."]}}, "loss_by_H₂O": {"equation": "C₄H₇O₂* + H₂O → nPrCOOH + OH*", "doubts": ["Some of these results are doubtful; see the notes after them."], "reaction_energy_with_the_by_product_in_the_gas_eV": {"r²SCAN+rVV10": 0.35, "rev-vdW-DF2": 0.31, "optB88-vdW": 0.56, "HSE06-D3(BJ)": 0.37, "ωB97M-V": 0.47, "spread": "0.25 eV (71%)"}, "the_same_with_the_product_settled_to_a_lower_form_which_the_rates_do_not_use_eV": {"r²SCAN+rVV10": 0.15, "rev-vdW-DF2": 0.13, "optB88-vdW": 0.38, "HSE06-D3(BJ)": 0.17, "ωB97M-V": 0.25, "spread": "0.25 eV (167%)"}, "vibrations": "calculated", "log10_rate_per_molecule_per_second": {"r²SCAN+rVV10": [-3.8, -2.8, -2.1], "rev-vdW-DF2": [-4.3, -3.2, -2.5], "optB88-vdW": [-3.9, -2.9, -2.2], "HSE06-D3(BJ)": [-5.5, -4.2, -3.3], "ωB97M-V": [-4.6, -3.5, -2.7], "spread": [1.7, 1.4, 1.2]}, "notes_on_the_results": {"doubts": ["A stretch of its way has no located saddle, and a higher one may lie there.", "The layer is crowded, in that its weakest molecule gains 0.3 eV less than a lone one in r²SCAN+rVV10. Any one molecule's loss can relieve that, so a fast loss may only thin the layer."]}}}}, "precursor_on_a_full_layer": {"W(110)": {"cell": "1.48 nm², with 162 atoms in the slab and its layer, 2×2 k-points and a cutoff of 540 eV", "not_searched": ["The clean face's reaction HfCp(NMe₂)₃ → Hf(NMe₂)₃* + C₅H₅* wasn't searched here."], "whole_molecule": {"held_by": "no bond or hydrogen bond, going by distances", "shortest_distances_Å": {"its H to an inhibitor's O": 2.35}, "height_of_its_Hf_above_the_undisturbed_layer's_highest_heavy_atom_Å": 1.1, "bader_charge_of_the_bound_molecule_e": 0.03, "binding_energy_eV": {"r²SCAN+rVV10": -1.04, "rev-vdW-DF2": -0.88, "optB88-vdW": -1.33, "spread": "0.45 eV (43%)"}, "vibrations": "estimated", "desorption": {"log10_prefactor_per_second_at_250_C": 19.1, "log10_rate_constant_per_second": {"r²SCAN+rVV10": [8.1, 10.2, 11.6], "rev-vdW-DF2": [10.0, 11.8, 12.9], "optB88-vdW": [4.6, 7.4, 9.3], "spread": [5.4, 4.4, 3.6]}}}, "fastest_reaction_by_r²SCAN+rVV10_at_250_C": {"equation": "HfCp(NMe₂)₃ → C₁₁H₂₂HfN₃* + H*, by C–H scission", "doubts": ["Some of these results are doubtful; see the notes after them."], "sort": "scission of one of its C–H bonds", "lengths_at_its_top_Å": {"C–H, parting": 1.7}, "reaction_energy_eV": {"r²SCAN+rVV10": -0.42, "rev-vdW-DF2": -0.24, "optB88-vdW": -0.65, "spread": "0.41 eV (98%)"}, "vibrations": "estimated", "log10_prefactor_per_second_at_250_C": 11.3, "notes_on_the_results": {"doubts": ["By r²SCAN+rVV10 at 250 °C its H could return within a second, so its rate holds only if that H is carried off.", "Its product has a HfC₁₁H₂₂N₃ with no bond to the face or the layer. Whether that would stay wasn't calculated."]}}}, "SiO₂": {"cell": "1.45 nm², with 156 atoms in the slab and its layer, 1×1 k-points and a cutoff of 540 eV", "not_searched": ["The clean face's reaction O–H* + HfCp(NMe₂)₃ → O–Hf(NMe₂)₃* + CpH wasn't searched here."], "whole_molecule": {"held_by": "no bond or hydrogen bond, going by distances", "shortest_distances_Å": {"its H to an inhibitor's H": 2.05}, "height_of_its_Hf_above_the_undisturbed_layer's_highest_heavy_atom_Å": 0.1, "bader_charge_of_the_bound_molecule_e": 0.02, "binding_energy_eV": {"r²SCAN+rVV10": -0.84, "rev-vdW-DF2": -0.79, "optB88-vdW": -1.2, "HSE06-D3(BJ)": -0.9, "ωB97M-V": -0.97, "spread": "0.41 eV (49%)"}, "vibrations": "estimated", "desorption": {"log10_prefactor_per_second_at_250_C": 19.1, "log10_rate_constant_per_second": {"r²SCAN+rVV10": [10.4, 12.1, "at once"], "rev-vdW-DF2": [11.1, 12.6, "at once"], "optB88-vdW": [6.2, 8.7, 10.3], "HSE06-D3(BJ)": [9.8, 11.6, 12.8], "ωB97M-V": [8.9, 10.8, 12.2], "spread": [4.9, 3.9, null]}}}}}, "precursor_on_a_layer_with_one_molecule_missing": {"W(110)": {"cell": "1.48 nm², with 149 atoms in the slab and its layer, 2×2 k-points and a cutoff of 540 eV", "not_searched": ["No further reaction was searched, since in the learned potential the precursor reacts freely with the face itself."], "whole_molecule": {"held_by": "bonding of its C to the face's W", "shortest_distances_Å": {"its C to the face's W": 2.25}, "height_of_its_Hf_above_the_undisturbed_layer's_highest_heavy_atom_Å": -1.0, "bader_charge_of_the_bound_molecule_e": -0.65, "binding_energy_eV": {"r²SCAN+rVV10": -1.78, "rev-vdW-DF2": -1.39, "optB88-vdW": -1.57, "spread": "0.39 eV (22%)"}, "vibrations": "estimated", "desorption": {"log10_prefactor_per_second_at_250_C": 21.7, "log10_rate_constant_per_second": {"r²SCAN+rVV10": [-0.2, 4.0, 6.8], "rev-vdW-DF2": [4.5, 7.8, 10.0], "optB88-vdW": [2.3, 6.0, 8.5], "spread": [4.7, 3.8, 3.2]}}}, "fastest_reaction_by_r²SCAN+rVV10_at_250_C": {"equation": "HfCp(NMe₂)₃ → C₁₁H₂₂HfN₃* + H*, by C–H scission", "doubts": ["Some of these results are doubtful; see the notes after them."], "sort": "scission of one of its C–H bonds", "lengths_at_its_top_Å": {"C–H, parting": 1.43}, "reaction_energy_eV": {"r²SCAN+rVV10": -1.64, "rev-vdW-DF2": -1.28, "optB88-vdW": -1.62, "spread": "0.36 eV (22%)"}, "vibrations": "estimated", "log10_prefactor_per_second_at_250_C": 14.4, "notes_on_the_results": {"doubts": ["By r²SCAN+rVV10 at 250 °C its H could return within a second, so its rate holds only if that H is carried off."]}}}, "SiO₂": {"cell": "1.45 nm², with 145 atoms in the slab and its layer, 1×1 k-points and a cutoff of 540 eV", "not_searched": ["The clean face's reaction O–H* + HfCp(NMe₂)₃ → O–Hf(NMe₂)₃* + CpH wasn't searched here."], "whole_molecule": {"held_by": "hydrogen bonding of its N to the face's H", "shortest_distances_Å": {"its N to the face's H": 1.58}, "height_of_its_Hf_above_the_undisturbed_layer's_highest_heavy_atom_Å": 0.5, "bader_charge_of_the_bound_molecule_e": 0.14, "binding_energy_eV": {"r²SCAN+rVV10": -1.21, "rev-vdW-DF2": -1.1, "optB88-vdW": -1.55, "HSE06-D3(BJ)": -1.2, "ωB97M-V": -1.31, "spread": "0.45 eV (37%)"}, "vibrations": "estimated", "desorption": {"log10_prefactor_per_second_at_250_C": 19.1, "log10_rate_constant_per_second": {"r²SCAN+rVV10": [6.0, 8.5, 10.2], "rev-vdW-DF2": [7.3, 9.6, 11.1], "optB88-vdW": [2.0, 5.3, 7.5], "HSE06-D3(BJ)": [6.1, 8.6, 10.3], "ωB97M-V": [4.8, 7.6, 9.4], "spread": [5.3, 4.3, 3.6]}}}, "other_reactions": [{"equation": "[C₄H₇O₂]* + HfCp(NMe₂)₃ → NMe₂* + [C₄H₇O₂]Hf(C₅H₅)(NMe₂)₂, where the inhibitor's group is in square brackets", "doubts": ["Some of these results are doubtful; see the notes after them."], "r²SCAN+rVV10": {"reaction_energy_with_the_by_product_in_the_gas_eV": -0.49}, "notes_on_the_results": {"doubts": ["Its saddle wasn't followed down to the reactants and the products.", "At its path's end the by-product is still bonded to a five-fold atom, so that is only an intermediate, and a higher saddle may follow.", "Other bonds changed too, or an inhibitor was pushed up, and the energies include that."]}}]}}, "comparison": {"about": "These are calculated steps on ideal slabs, and no forecast of whether or where a film grows, even where the methods agree. A rule that we built on such steps called 22 of 50 published cases of selective deposition rightly (44%), where always saying “no selectivity” gets 25. What follows comes from the same states as the rates above. The precursor's uptake is how often an empty site gains it for at least a second. Where the bound molecule stays that long, every collision is assumed to count, less any that a calculated saddle before that state turns back. Otherwise it's the collisions times the chance of its likeliest reaction that leaves its central atom there. It has a range where a product can fall back or carry that atom off, or where the whole molecule, if it ignored its neighbours, would fill most sites but leaves within a second, as the further step that uses that state up takes a second or no time. Where r²SCAN+rVV10 has a by-product leave within that second, its calculated exit is the further step, and gives no range. By our own criterion the inhibitor stays where a lone molecule takes the layer's form within 100 s at 100 Pa, and then can't return to the gas within a second. A form that loses an H to a metal, or an acidic one to a bare metallic nitride's N or a metal's adsorbed O (whose hop to the metal is assumed), stays instead unless it's over 0.2 eV uphill in free energy, with that H adsorbed or gone as H₂ at 0.1 Pa, and always where we lack the H's energy. The layer is then taken to be complete, unless heat removes one of its molecules, or takes one over the top of a scission on a metal (other than a β hydrogen's), within a second, which may only thin it, and the precursor then has no rate. Nor has it where a form that wouldn't last crosses such a top, or loses one of two fragments other than H, sooner than it returns to the gas. Otherwise, where no form stays the surface is taken to be clean, though a few molecules may still break there, and where only another form does, whose layer wasn't calculated, the precursor has no rate. A layer is full by our own cut-off on what a further molecule gains, and a missing molecule's site is as it was before the inhibitor came. Further bonds, cross-links and reactions of a molecule's leftover ligands are left out, and only a few sorts of loss were searched. A form that has given off a by-product is assumed not to return, though on a hydroxylated oxide it might, by taking a neighbouring OH's proton.", "the_inhibitor's_fate": {"W(110)": {"note": "These leave out a possible way of decomposing, which wasn't searched.", "r²SCAN+rVV10": ["stays as fragments", "stays as fragments", "stays as fragments"], "rev-vdW-DF2": ["stays as fragments", "stays as fragments", "stays as fragments"], "optB88-vdW": ["stays as fragments", "stays as fragments", "stays as fragments"]}, "SiO₂": {"r²SCAN+rVV10": ["stays", "stays unless it decomposes", "stays unless it decomposes"], "rev-vdW-DF2": ["stays unless it decomposes", "stays unless it decomposes", "stays unless it decomposes"], "optB88-vdW": ["stays", "stays unless it decomposes", "stays unless it decomposes"], "HSE06-D3(BJ)": ["stays", "stays unless it decomposes", "stays unless it decomposes"], "ωB97M-V": ["stays", "stays unless it decomposes", "stays unless it decomposes"]}}, "log10_of_the_precursor's_uptake_on_W(110)_over_that_on_SiO₂": {"without the inhibitor": {"r²SCAN+rVV10": [0.0, 0.0, 0.0], "rev-vdW-DF2": [0.0, 0.0, 0.0], "optB88-vdW": [0.0, 0.0, 0.0], "spread": [0.0, 0.0, 0.0]}}, "at_250_C": {"the inhibitor": "By r²SCAN+rVV10, on W(110) the inhibitor stays as fragments, and on SiO₂ it stays unless it decomposes. On W(110) H₂O removes a better-held molecule of the layer in about 10^1 s (C₄H₇O* + H₂O → C₄H₈O + OH*, +0.8 eV), which may only thin it, as it's crowded. What that leaves can differ from the calculated gap. On W(110) the layer is of what a lone molecule went on to become (nPrCOOH → C₄H₇O* + O* + ½ H₂) after scission of its O–H bond, which might not happen in a crowd. On W(110) one more molecule would still lower the free energy, by about 1.3 eV, so a real layer is probably denser, and may block better. On W(110) the layer may decompose far sooner than calculated, by a scission that wasn't searched. On SiO₂ H₂O removes a better-held molecule of the layer in very roughly 10^3 s (C₄H₇O₂* + H₂O → nPrCOOH + OH*, +0.4 eV). What that leaves can differ from the calculated gap. On SiO₂ no path was found for a loss by heat (C₄H₇O₂* + H* → nPrCOOH), but its energy is only +1.6 eV, so heat may thin the layer.", "without the inhibitor": "By r²SCAN+rVV10, on W(110) the precursor binds by 4.5 eV and stays, and is assumed to be taken up at every collision, which is an upper limit, as any barrier on its way in is left out. On W(110) its bound state already has a bond far longer than in the gas, and so is partly reacted. On SiO₂ the precursor is taken up by reacting (O–H* + HfCp(NMe₂)₃ → O–Hf(C₅H₅)(NMe₂)₂* + HNMe₂), at about 10^4 s⁻¹. Its calculated uptake is within tenfold on the two by all 3 methods. It's over 1 s⁻¹ on both by all 3 methods."}}, "run_times": {"about": "Measured hours of all the calculations that this pair draws on, most of which other records share. A card is a GPU.", "programs": ["dft", "dft", "PET-MAD-S 1.6.0", "dft-python", "simple-dftd3 1.7"], "r²SCAN+rVV10": {"core_hours": 2074.63, "card_hours": 0.39}, "rev-vdW-DF2": {"core_hours": 196.46}, "optB88-vdW": {"core_hours": 203.89}, "HSE06-D3(BJ)": {"core_hours": 70.05, "card_hours": 0.1}, "ωB97M-V": {"core_hours": 233.32, "card_hours": 0.21}, "searches, and other runs": {"core_hours": 874.13, "card_hours": 0.3}}}